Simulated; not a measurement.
{"formula": "PaO2Cl", "space_group": "Cmcm", "property": "refractive index and optical absorption", "method": {"name": "r²SCAN+rVV10 by independent particles, moved to HSE06's gap, without excitons, local fields, phonons or spin–orbit coupling", "program": "dft", "known_error": "In our tests on 54 crystals with direct gaps over 1.2 eV, it missed the refractive index measured below the gap by 3% on average, while Abbe numbers were about a quarter too high, and absorption near the edge was often only half the measured."}, "notes": ["Local fields would lower the index and the absorption most for light polarised perpendicular to its layers. In our tests on four layered semiconductors, that index less the one within the layers was 0.2 to 0.6 too high, so a large birefringence may be half the real one, and a small one many times too small or of the wrong sign. If p, d or f levels of Pa form a band edge, spin–orbit coupling mixes them, which can brighten a weak or forbidden transition, though not one that parity forbids, and can shrink the spread between polarisations. r²SCAN+rVV10 misplaces the f levels of Pa, so the transitions from or to them are unreliable.", "The onsets share the error of HSE06's gap. In our three tests on gaps that end in an empty f level, HSE06 without spin–orbit coupling lay 0 to 1.1 eV above the measured optical gap.", "The remaining notes are on the crystal's structure and ground state.", "Few compounds of Pa have been made, so a missing competing phase is likelier than usual.", "Where empty 5f levels set the gap, that in r²SCAN+rVV10 can be far narrower than a hybrid functional's, and we haven't tested it against measurement.", "With spin–orbit coupling a gap in r²SCAN+rVV10 is usually too narrow, so it needn't be nearer the real one than the gap without."], "caution": "Some of these results are doubtful; see the notes after them.", "values": {"refractive_index_at_long_wavelengths": 2.01, "electronic_permittivity": 4.05, "refractive_index_at_589_nm": 2.07, "refractive_index_at_589_nm_by_polarisation": {"along a": 2.06, "along b": 2.01, "along c": 2.13}, "birefringence_at_long_wavelengths": 0.103, "birefringence_at_589_nm": 0.114, "abbe_number": 26, "onset_of_direct_absorption_at_1_per_μm_eV": 4.65, "onset_above_band_gap_eV": 0.29, "onset_of_direct_absorption_at_10_per_μm_eV": 4.73, "direct_absorption_at_589_nm_per_μm": 0, "efficiency_of_an_ideal_solar_cell_0.5_μm_thick_by_direct_absorption_percent": 0.0}, "structure": {"cell": {"a": 4.166, "b": 18.718, "c": 4.006}, "sites": [["Pa", "4c", 0, 0.0855, 0.25], ["O", "4c", 0, 0.5863, 0.25], ["O", "4c", 0, 0.962, 0.25], ["Cl", "4c", 0, 0.8076, 0.25]], "relaxed_in": "r²SCAN+rVV10", "starting_structure": "a guess, made by putting other elements into another crystal's structure, and relaxing or resizing it with learned potentials"}, "ground_state": {"method": "r²SCAN+rVV10", "program": "dft", "energy_above_hull_meV_per_atom": 0, "magnetic_order": "none"}, "notes_on_the_results": {"notes": ["Every transition is moved up by 1.37 eV, which makes the least direct gap 4.41 eV, as in HSE06. The band gap in HSE06 is 4.36 eV, and without phonons nothing is absorbed between the two.", "The transition across r²SCAN+rVV10's least direct gap, at Γ, is forbidden or nearly so: its Kane energy 2|p|²/m is under 0.01 eV. No transition at that point up to 3.0 eV higher has a mean Kane energy of 1 eV.", "Some polarisation reaches 1 per μm at 4.47 eV, and at 4.93 eV all of them do, a spread of 0.46 eV. By axis, it is first reached at 4.93 eV along a, 4.53 eV along b and 4.47 eV along c. In between, the strongest absorption falls back to 1.2 per μm, at 4.57 eV.", "Up to 11 eV, the mean ε₂, smoothed by 0.1 eV, has 5 peaks, of which the lowest in energy and the most prominent are 3.5 at 5.0 eV, 4.5 at 6.0 eV, 4.1 at 8.4 eV and 3.6 at 9.9 eV.", "Spin–orbit coupling, which is left out, narrows the least direct gap by 0.32 eV, and may move the onsets by as much."]}, "run_times": {"this_property": ["HSE06 single point with band energies (8 atoms, 60 k-points, bands at 6 k-points): 61 s on 16 vCPUs (AMD EPYC).", "r²SCAN+rVV10 single point with independent-particle optics (8 atoms, 100 k-points, 87 bands, k·p interpolation between the k-points): 29 s on 4 vCPUs (AMD EPYC).", "r²SCAN+rVV10 single point with independent-particle optics (8 atoms, 100 k-points, 1 k-point for the optics, 39 empty bands): 11 s on 4 vCPUs (AMD EPYC).", "Together these used 19 vCPU-minutes."]}}